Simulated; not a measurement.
{"formula": "TiBr4", "space_group": "Pa-3", "property": "relaxed structure and ground state", "method": {"name": "rVV10", "program": "VASP 6.6.1", "in_general": "The crystal is relaxed with density functional theory in VASP, a plane-wave PAW code, using rVV10, a nonlocal van der Waals functional, with spin. DFT starts from a learned potential's guess (PET-MAD or PET-OMat) where that lies near the starting structure, and from the starting structure too where the guess goes far. A few collinear magnetic orders are tried wherever a moment survives, and the relaxation keeps the starting symmetry unless such an order lowers it. All this is at 0 K, for perfectly ordered crystals, without zero-point energy, spin–orbit coupling or a Hubbard U. VASP gives the energies, forces and stresses, and our own optimiser moves the atoms and the cell, with the stress corrected for the finite cutoff."}, "structure": {"cell": {"a": 11.053}, "sites": [["Ti", "8c", 0.1286, 0.1286, 0.1286], ["Br", "8c", 0.2512, 0.2512, 0.2512], ["Br", "24d", 0.0038, 0.2511, 0.0075]], "relaxed_in": "rVV10", "starting_structure": "a measured one from the Crystallography Open Database", "before_relaxation": {"space_group": "Pa-3", "cell": {"a": 11.258}, "sites": [["Ti", "8c", 0.1311, 0.1311, 0.1311], ["Br", "8c", 0.248, 0.248, 0.248], ["Br", "24d", 0.0094, 0.2482, 0.0165]]}}, "values": {"volume_Å3_per_atom": 33.76, "density_g_per_cm3": 3.62, "formation_energy_eV_per_atom": -1.167, "band_gap_eV": 2.5, "least_direct_gap_eV": 2.5, "magnetic_order": "none"}, "measured": ["Measured at an unlisted temperature: a = 11.258 Å (Zhurnal Neorganicheskoi Khimii 35, 882, 1990; COD 1535632). The relaxed volume is 5.4% smaller. In the measured cell, the relaxed fractional coordinates put every atom within 0.13 Å of its measured place. One Ti atom's 4 nearest Br in the measured crystal lie at a mean of 2.29 Å, and in the relaxed one the same atoms lie at a mean of 2.35 Å. Either the calculation or the measurement may be at fault, since published coordinates are often much less sure than the cell."], "notes_on_the_results": {"notes": ["Relaxed TiBr₄: space group Pa-3, 40 atoms in the primitive cell, 33.76 Å³ per atom, 3.62 g/cm³", "Neighbours: Ti has 4 Br at 2.35 Å [TiBr₄ tetrahedron]. Br1 has 1 Ti at 2.35 Å. Br2 has 1 Ti at 2.35 Å.", "The strongest bonds, judged by their lengths, form separate TiBr₄ groups, and the shortest contact between those is Br–Br at 3.86 Å.", "Formation energy: −1.167 eV per atom, from hcp Ti (space group P6_3/mmc) and solid Br₂ (space group Cmce).", "Magnetism: no moments survive from a start with parallel spins.", "Band gap (rVV10): 2.50 eV, direct, at Γ."]}, "run_times": {"this_calculation": ["The learned potential PET-MAD, first guess at the structure, which DFT may not use (40 atoms): 17 s on 4 vCPUs (AMD EPYC).", "VASP, rVV10 single point (40 atoms, 4 k-points, spin-polarised, light settings): 3.4 min on 32 vCPUs (AMD EPYC).", "The learned potential PET-OMat, finite-difference Hessian to precondition DFT's relaxation, 2 runs (40 atoms): 12 s each on 4 vCPUs (AMD EPYC).", "VASP, rVV10 relaxation, 2 runs (40 atoms): 11 min (3×3×3 k-mesh, 3 steps) and 21 min (4 k-points, 7 steps) on 32 vCPUs (AMD EPYC).", "VASP, rVV10 single point with band energies (40 atoms, 2×2×2 k-mesh, bands at 20 k-points): 10 min on 32 vCPUs (AMD EPYC).", "Together these used 24 vCPU-hours."]}}